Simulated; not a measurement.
{"formula": "La2NIBr2", "space_group": "C2/m", "property": "orbital make-up of the electronic states", "method": {"name": "r²SCAN+rVV10, with Löwdin's projections of the states", "program": "our DFT code", "known_error": "In our tests on 61 crystals, our DFT code and VASP agreed within 0.05 eV on a centre and 1 point on a share nine times in ten, but another choice of orbitals often changes a share by 10 to 60% of itself, and typically moves a centre by 0.1 eV, or by 0.3 for an early metal's d and 0.7 for a metal's p."}, "notes": ["Our DFT code projects the states on free atoms' orbitals, made orthogonal by Löwdin's method, and our own script averages over energy, so counts and shares are approximate.", "A shell's centre is the mean energy of the middle 80% of its filled states, over all its element's atoms, and its marks are the means around their 10% and 90% points. Its count includes its share of the bonds, so a formally empty shell has one too.", "What a shell has below the lowest energy that is counted, as in the 2s bands of N, O and F, is left out, so its count can be short.", "Energies are from the valence-band top, and states are counted down to −12 eV. A shell may have gaps between its marks, so its centre is a mean and needn't be a level. Weight in a distant band can pull a mark far out, and the centre too.", "The shares of the highest filled and the lowest empty state are means over any states that are degenerate with them. Those within 0.3 eV can differ, since a flatter band nearby can outweigh that state.", "The rest of the states lies in shells that aren't named, such as most elements' outer s, or in no orbital, as between the atoms. Most metals' empty p shells aren't projected on, so their neighbours' counts and shares take in part of that weight.", "The d shell of La is wide enough to take in part of the neighbours' states, so its weight in the filled states can be too high.", "The f shell of La is empty in the free atom, so its count is mixed in from other states, and its weight in the filled states depends much on the projection.", "r²SCAN puts the empty f levels of La too low, so their share of the lowest empty states can be too high.", "These states are calculated without spin–orbit coupling, which would split Br 4p and I 5p.", "The remaining notes are on the crystal's structure and ground state.", "The gap of a halide in r²SCAN+rVV10 is typically 25 to 35% too narrow, by our tests."], "caution": "The crystal's structure or ground state is in some doubt; see the notes after the results.", "structure": {"cell": {"a": 16.91, "b": 4.162, "c": 11.545, "beta": 118}, "sites": [["La", "4i", 0.0881, 0, 0.4542], ["La", "4i", 0.3694, 0, 0.2209], ["N", "4i", 0.0705, 0, 0.6472], ["I", "4i", 0.1486, 0, 0.0176], ["Br", "4i", 0.2698, 0, 0.3841], ["Br", "4i", 0.4432, 0, 0.7537]], "relaxed_in": "r²SCAN+rVV10", "starting_structure": "a calculated one from the Open Quantum Materials Database"}, "values": {"filled_shells": {"La 5d": {"electrons_per_atom": 1.6, "centre_eV": -2.02, "lower_mark_eV": -7.2, "upper_mark_eV": -0.5}, "La 4f": {"electrons_per_atom": 0.2, "centre_eV": -1.05, "lower_mark_eV": -4.2, "upper_mark_eV": -0.3}, "N 2p": {"electrons_per_atom": 3.9, "centre_eV": -0.77, "lower_mark_eV": -1.7, "upper_mark_eV": -0.3}, "I 5p": {"electrons_per_atom": 5.3, "centre_eV": -1.37, "lower_mark_eV": -2.6, "upper_mark_eV": -0.5}, "Br 4p": {"electrons_per_atom": 5.3, "centre_eV": -2.74, "lower_mark_eV": -3.7, "upper_mark_eV": -1.7}}, "shares_within_0.3_eV_of_the_valence_band_top_percent": {"N 2p": 57, "I 5p": 17, "La 5d": 9, "Br 4p": 7, "La 4f": 7, "the rest": 3}, "shares_within_0.3_eV_of_the_conduction_band_bottom_percent": {"La 5d": 61, "La 4f": 11, "Br 4p": 11, "N 2p": 3, "I 5p": 1, "the rest": 13}, "shares_of_the_highest_filled_state_percent": {"N 2p": 74, "La 4f": 8, "La 5d": 6, "Br 4p": 6, "I 5p": 1, "the rest": 4}, "shares_of_the_lowest_empty_state_percent": {"La 5d": 62, "Br 4p": 14, "La 4f": 8, "N 2p": 1, "I 5p": 1, "the rest": 14}}, "ground_state": {"method": "r²SCAN+rVV10", "program": "our DFT code", "energy_above_hull_meV_per_atom": 49, "magnetic_order": "none"}, "notes_on_the_results": {"notes": ["The remaining notes are on the crystal's structure and ground state.", "The crystal's strongest bonds, judged by their lengths, formed layers before its relaxation, and now form a three-dimensional network."]}, "run_times": {"this_property": ["Our DFT code, r²SCAN+rVV10 single point with density of states (12 atoms, 7×7×7 k-mesh, 14×14×14 k-mesh for the density of states): 2.6 min on 16 vCPUs (Intel Xeon)."]}}